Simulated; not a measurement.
{"formula": "MnPt5", "space_group": "C2/m", "property": "Bader charges", "method": {"name": "r²SCAN, with Bader's analysis of the density", "program": "our DFT code", "known_error": "In our tests on over 100 crystals, our DFT code's and VASP's mean charges of an element differed by 0.01 e in the median, and by about 0.3 e at most, in perchlorates, where our DFT code's match a calculation with all the electrons."}, "notes": ["Sites are numbered by element in the order of the structure's list, and are given only where an element's atoms differ by 0.05 e or more.", "A Bader charge is not an oxidation state: in a salt it's usually smaller, and in an alloy it also counts how the atoms share the space.", "Our own script averages the atoms' charges, and gives any maximum of the density on a bond between two like atoms of a non-metal or metalloid to those atoms.", "Electrons between the atoms, as in an electride, count as an atom's unless the density has a maximum there.", "The values leave out spin–orbit coupling.", "The remaining notes are on the crystal's structure and ground state.", "r²SCAN can give a metal moments that are too large, or that the real one lacks, and can choose the wrong order."], "values": {"mean_charges_e": {"Mn": 1.05, "Pt": -0.21}, "charges_of_unlike_sites_e": {"Pt1": -0.15, "Pt2": -0.21, "Pt3": -0.24}, "mean_basin_volumes_Å3": {"Mn": 9.9, "Pt": 16.2}}, "structure": {"cell": {"a": 12.165, "b": 2.778, "c": 5.522, "beta": 103.48}, "sites": [["Mn", "2a", 0, 0, 0], ["Pt", "2c", 0, 0, 0.5], ["Pt", "4i", 0.3336, 0, 0.1668], ["Pt", "4i", 0.3398, 0, 0.6731]], "relaxed_in": "r²SCAN", "starting_structure": "a calculated one from the Alexandria database"}, "ground_state": {"method": "r²SCAN", "program": "our DFT code", "energy_above_hull_meV_per_atom": 41, "magnetic_order": "antiferromagnetic"}, "notes_on_the_results": {"notes": ["The remaining notes are on the crystal's structure and ground state.", "The crystal lies 41 meV per atom above another structure of this formula, one from Alexandria in space group Cmmm."]}, "run_times": {"this_property": ["Our DFT code, r²SCAN single point with Bader charges (12 atoms, 560 k-points, spin-polarised): 78 s on 16 vCPUs (AMD EPYC)."]}}